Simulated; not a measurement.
{"formula": "V8GaC4", "space_group": "C2/m", "property": "electric field gradients and quadrupole couplings", "method": {"name": "r²SCAN", "program": "dft", "known_error": "In our tests on 74 crystals, 83 quadrupole couplings of various elements lay typically 10% from the measured ones, and within 25% four times in five, though small ones can be far off."}, "notes": ["The gradients are for atoms at rest. Vzz is the tensor's principal value of largest size. A coupling is the size of eQVzz/h, for the isotope's tabulated quadrupole moment Q (Stone, IAEA, INDC(NDS)-0833, 2021). A site's number counts its element's sites in the structure's order."], "caution": "Some of these results are doubtful; see the notes after them.", "structure": {"cell": {"a": 13.731, "b": 2.862, "c": 9.438, "beta": 128.69}, "sites": [["V", "4i", 0.0398, 0, 0.7494], ["V", "4i", 0.2953, 0, 0.9233], ["V", "4i", 0.3312, 0, 0.6634], ["V", "4i", 0.381, 0, 0.4177], ["Ga", "2a", 0, 0, 0], ["C", "4i", 0.1453, 0, 0.461], ["C", "4i", 0.3331, 0, 0.1667]], "relaxed_in": "r²SCAN", "starting_structure": "a calculated one from the Alexandria database"}, "values": {"sites": {"V1": {"Vzz_1e21_V_per_m2": -5.45, "asymmetry": 0.8, "isotope": "51V", "quadrupole_coupling_size_MHz": 6.86, "highest_NQR_line_MHz": 1.37}, "V2": {"Vzz_1e21_V_per_m2": -1.7, "asymmetry": 0.93, "isotope": "51V", "quadrupole_coupling_size_MHz": 2.13, "highest_NQR_line_MHz": 0.415}, "V3": {"Vzz_1e21_V_per_m2": -3.32, "asymmetry": 0.31, "isotope": "51V", "quadrupole_coupling_size_MHz": 4.18, "highest_NQR_line_MHz": 0.887}, "V4": {"Vzz_1e21_V_per_m2": -4.88, "asymmetry": 0.36, "isotope": "51V", "quadrupole_coupling_size_MHz": 6.13, "highest_NQR_line_MHz": 1.3}, "Ga": {"Vzz_1e21_V_per_m2": 7.88, "asymmetry": 0.4, "Vzz_axis": "along b (towards a neighbouring Ga)", "isotope": "69Ga", "quadrupole_coupling_size_MHz": 32.6, "highest_NQR_line_MHz": 16.7}, "C1": {"Vzz_1e21_V_per_m2": 0.51, "asymmetry": 0.43}, "C2": {"Vzz_1e21_V_per_m2": -0.21, "asymmetry": 0.37}}}, "ground_state": {"method": "r²SCAN", "program": "dft", "energy_above_hull_meV_per_atom": 41, "magnetic_order": "none"}, "notes_on_the_results": {"notes": ["By Löwdin's projections, Ga's p orbital along the axis of Vzz holds 0.75 electrons, and the two across it 0.98 each on average. These counts move charge from anions to cations, so they compare only between sites with like neighbours, and to about 0.03 electron. In our tests such counts followed large changes of a gradient, but not always those of about 10%.", "At V1, V2, V3, V4, C1 and C2, a coarser mesh of k-points may change the gradient by up to a quarter, or by 0.04 × 10²¹ V/m² where it is small.", "Where the asymmetry is near 1, Vzz's sign and axis say little."]}, "run_times": {"this_property": ["r²SCAN single point with electric field gradients, 2 runs (13 atoms): 9 s (648 k-points) and 21 s (1,344 k-points) on 16 vCPUs (AMD EPYC).", "r²SCAN single point (13 atoms, 648 k-points): 17 s on 16 vCPUs (AMD EPYC).", "Together these used 13 vCPU-minutes."]}}